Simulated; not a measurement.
{"formula": "NbN", "space_group": "Fm-3m", "property": "band gap", "method": {"name": "HSE06, without phonons or spin–orbit coupling", "program": "dft", "known_error": "In our tests HSE06 closed several narrow gaps, of up to 0.3 eV, and an optical one of 0.75 eV. A zero can also be false where the real crystal has a lower symmetry."}, "notes": ["The calculation keeps the crystal's symmetry, so it could miss a gap that needs orbitals or charges to order, or atoms to pair.", "The remaining notes are on the crystal's structure and ground state.", "A real form can lie above another if it is made at high pressure or temperature. DFT can also misrank two forms, as r²SCAN puts rutile above anatase, and hcp Co above bcc."], "caution": "The crystal's structure or ground state is in some doubt; see the notes after the results.", "values": {"band_gap_eV": 0.0}, "measured": ["Measured: band gap 0 eV (δ, cubic, a metal, no gap)."], "structure": {"cell": {"a": 4.411}, "sites": [["Nb", "4a", 0, 0, 0], ["N", "4b", 0.5, 0.5, 0.5]], "relaxed_in": "r²SCAN", "starting_structure": "a measured one from the Crystallography Open Database"}, "ground_state": {"method": "r²SCAN", "program": "dft", "energy_above_hull_meV_per_atom": 231, "band_gap_eV": 0.0, "magnetic_order": "none"}, "notes_on_the_results": {"notes": ["The remaining notes are on the crystal's structure and ground state.", "The crystal lies 231 meV per atom above another structure of this formula, one built by analogy with a form of TaN, in space group P-62m.", "Another structure of this formula, one from the Materials Project in space group P-6m2, lies 225 meV per atom below the crystal."]}, "run_times": {"this_property": ["HSE06 single point with band energies (2 atoms, 9×9×9 k-mesh, bands at 4 k-points): 21 s on 16 vCPUs (AMD EPYC).", "HSE06 single point (2 atoms, 9×9×9 k-mesh): 3 s on 16 vCPUs (AMD EPYC).", "Together these used 6.4 vCPU-minutes."]}}